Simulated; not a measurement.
{"series": "Selective deposition: NH₃ [ammonia] on each surface", "what_changes": "the surface", "about": "These values are gathered from the members' own records, and the series may have further members that aren't given here. A pair of members is compared in the methods that have both. The methods disagree on it if two put it in opposite orders, each by more than any stated margin, and it's otherwise too close to tell if one is within that margin. Signs are counted likewise. A percentage is null where the mean size is within the margin. Agreement between methods doesn't show that they're right.", "quantities": [{"quantity": "the whole molecule's adsorption energy, in eV", "methods_and_checks": ["Plane-wave PAW DFT on slabs in the DFT code. Learned potentials proposed the structures, r²SCAN+rVV10 converged them, and any other method is a single point on those. Energies have no zero-point terms. The fastest of the searched reactions is taken for each member, by transition-state theory at 250 °C and 10 Pa, so its sort can change along the series. No rate can exceed the gas's collisions with a site. A star marks what is bound to the surface, and an amorphous face is one small patch, whose sites may not be typical. A product can fall back until its by-product leaves, or until a further step uses it up, which is assumed to take a second. An H atom that splits off an arriving molecule on a metal is assumed not to return. This method's transition states missed our check against measurements: r²SCAN+rVV10 put 18 of 19, mostly of small molecules on silicon and metals, lower against the gas than experiments do, and was off by 0.38 eV on average (76% of their mean size, or 3.7 decades in a rate at 250 °C), and rev-vdW-DF2 by 0.30 eV (59%). A second check judged r²SCAN+rVV10's mean errors by pass marks that we fixed beforehand. Its measurements are mostly of small molecules, and its desorptions mostly of weakly bound ones, near 200 K. The 55 free-energy barriers to desorption from metals were 22% off, mostly too high, which passes, but is no better than guessing one value for all (rev-vdW-DF2 was 30% off, mostly too low, and misses). Without Au and Ag r²SCAN+rVV10's error is 32%, which would miss. The 31 on bare oxides and graphite were 18% off, which passes (rev-vdW-DF2 was 29% off, and misses). The 20 prefactors of desorption were 1.5 decades off, mostly too high, which only just passes, but is no better than guessing one value for all. The 16 free-energy barriers to a first reaction on metals were 26% off, mostly too low, which misses (rev-vdW-DF2 was 26% off, mostly too low, and misses). The 14 free-energy barriers to a layer's decomposition on metals were 51% off, mostly too high, which misses, and is no better than guessing one value for all (rev-vdW-DF2 was 50% off, and misses). The worst was four times too high, in a perfect layer that left its fragments no free site, and 3 more layers gave no value. The 10 chances that a precursor reacts at a collision were 4.2 decades off, too high in 8, which misses, and is no better than guessing one value for all (rev-vdW-DF2 was 4.0 decades off, too high in 8, and misses). About half of those references are our estimates from the dose that saturates a face, whereas the calculation is for its best site. The 12 chances that H₂ or CH₄ reacts at a collision with a metal were 1.6 decades off, too high in 12, which passes (rev-vdW-DF2 was 1.0 decades off, too high in 10, and passes). The 43 full layers' densities were 27% off, which misses. On metals the outcome was right for 42 of 43 molecules that react on heating, and 18 of 27 that leave whole, which misses. Another 5 of its slowest cases hadn't ended. No rate was checked for a precursor of Mo, Ru or Hf, on a native oxide, or for any precursor on a layer. These are calculated steps on ideal slabs, and no forecast of whether or where a film grows, even where the methods agree. A rule that we built on such steps called 22 of 50 published cases of selective deposition rightly (44%), where always saying “no selectivity” gets 25."], "members": [{"member": "bare Mo(110)", "r²SCAN+rVV10": -1.22, "rev-vdW-DF2": -1.12, "optB88-vdW": -1.12}, {"member": "bare Ru(0001)", "r²SCAN+rVV10": -1.3, "rev-vdW-DF2": -1.18, "optB88-vdW": -1.15}, {"member": "bare W(110)", "r²SCAN+rVV10": -1.34, "rev-vdW-DF2": -1.21, "optB88-vdW": -1.2}], "agreement": {"margin": 0.03, "all methods": {"on_each_member's_sign": {"agree": 3, "disagree": 0}, "on_each_pair's_order": {"agree": 1, "disagree": 0, "too_close_to_tell": 2}}, "rev-vdW-DF2 against r²SCAN+rVV10": {"on_each_member's_sign": {"agree": 3, "disagree": 0}, "on_each_pair's_order": {"agree": 2, "disagree": 0, "too_close_to_tell": 1}, "mean_difference": 0.117, "mean_absolute_difference_as_percent_of_the_mean_size": 9.1, "mean_absolute_difference_in_changes_between_members_as_percent_of_their_mean_size": 25.0}, "optB88-vdW against r²SCAN+rVV10": {"on_each_member's_sign": {"agree": 3, "disagree": 0}, "on_each_pair's_order": {"agree": 2, "disagree": 0, "too_close_to_tell": 1}, "mean_difference": 0.13, "mean_absolute_difference_as_percent_of_the_mean_size": 10.1, "mean_absolute_difference_in_changes_between_members_as_percent_of_their_mean_size": 41.7}}}, {"quantity": "the energy of the fastest reaction's top, from the reactants, in eV", "methods_and_checks": ["Plane-wave PAW DFT on slabs in the DFT code. Learned potentials proposed the structures, r²SCAN+rVV10 converged them, and any other method is a single point on those. Energies have no zero-point terms. The fastest of the searched reactions is taken for each member, by transition-state theory at 250 °C and 10 Pa, so its sort can change along the series. No rate can exceed the gas's collisions with a site. A star marks what is bound to the surface, and an amorphous face is one small patch, whose sites may not be typical. A product can fall back until its by-product leaves, or until a further step uses it up, which is assumed to take a second. An H atom that splits off an arriving molecule on a metal is assumed not to return. This method's transition states missed our check against measurements: r²SCAN+rVV10 put 18 of 19, mostly of small molecules on silicon and metals, lower against the gas than experiments do, and was off by 0.38 eV on average (76% of their mean size, or 3.7 decades in a rate at 250 °C), and rev-vdW-DF2 by 0.30 eV (59%). A second check judged r²SCAN+rVV10's mean errors by pass marks that we fixed beforehand. Its measurements are mostly of small molecules, and its desorptions mostly of weakly bound ones, near 200 K. The 55 free-energy barriers to desorption from metals were 22% off, mostly too high, which passes, but is no better than guessing one value for all (rev-vdW-DF2 was 30% off, mostly too low, and misses). Without Au and Ag r²SCAN+rVV10's error is 32%, which would miss. The 31 on bare oxides and graphite were 18% off, which passes (rev-vdW-DF2 was 29% off, and misses). The 20 prefactors of desorption were 1.5 decades off, mostly too high, which only just passes, but is no better than guessing one value for all. The 16 free-energy barriers to a first reaction on metals were 26% off, mostly too low, which misses (rev-vdW-DF2 was 26% off, mostly too low, and misses). The 14 free-energy barriers to a layer's decomposition on metals were 51% off, mostly too high, which misses, and is no better than guessing one value for all (rev-vdW-DF2 was 50% off, and misses). The worst was four times too high, in a perfect layer that left its fragments no free site, and 3 more layers gave no value. The 10 chances that a precursor reacts at a collision were 4.2 decades off, too high in 8, which misses, and is no better than guessing one value for all (rev-vdW-DF2 was 4.0 decades off, too high in 8, and misses). About half of those references are our estimates from the dose that saturates a face, whereas the calculation is for its best site. The 12 chances that H₂ or CH₄ reacts at a collision with a metal were 1.6 decades off, too high in 12, which passes (rev-vdW-DF2 was 1.0 decades off, too high in 10, and passes). The 43 full layers' densities were 27% off, which misses. On metals the outcome was right for 42 of 43 molecules that react on heating, and 18 of 27 that leave whole, which misses. Another 5 of its slowest cases hadn't ended. No rate was checked for a precursor of Mo, Ru or Hf, on a native oxide, or for any precursor on a layer. These are calculated steps on ideal slabs, and no forecast of whether or where a film grows, even where the methods agree. A rule that we built on such steps called 22 of 50 published cases of selective deposition rightly (44%), where always saying “no selectivity” gets 25."], "members": [{"member": "bare Mo(110)", "note": "NH₃ → NH₂* + H*.", "r²SCAN+rVV10": -0.44, "rev-vdW-DF2": -0.36, "optB88-vdW": -0.3}, {"member": "bare Ru(0001)", "note": "NH₃ → NH₂* + H*.", "r²SCAN+rVV10": -0.06, "rev-vdW-DF2": 0.02, "optB88-vdW": 0.1}, {"member": "bare W(110)", "note": "NH₃ → NH₂* + H*.", "r²SCAN+rVV10": -0.48, "rev-vdW-DF2": -0.34, "optB88-vdW": -0.26}], "agreement": {"margin": 0.03, "all methods": {"on_each_member's_sign": {"agree": 2, "disagree": 1}, "on_each_pair's_order": {"agree": 2, "disagree": 1}}, "rev-vdW-DF2 against r²SCAN+rVV10": {"on_each_member's_sign": {"agree": 2, "disagree": 0, "too_close_to_tell": 1}, "on_each_pair's_order": {"agree": 2, "disagree": 0, "too_close_to_tell": 1}, "mean_difference": 0.1, "mean_absolute_difference_as_percent_of_the_mean_size": 30.6, "mean_absolute_difference_in_changes_between_members_as_percent_of_their_mean_size": 14.3}, "optB88-vdW against r²SCAN+rVV10": {"on_each_member's_sign": {"agree": 2, "disagree": 1}, "on_each_pair's_order": {"agree": 2, "disagree": 1}, "mean_difference": 0.173, "mean_absolute_difference_as_percent_of_the_mean_size": 53.1, "mean_absolute_difference_in_changes_between_members_as_percent_of_their_mean_size": 19.0}}}, {"quantity": "the fastest reaction's barrier from the bound molecule, in eV", "methods_and_checks": ["Plane-wave PAW DFT on slabs in the DFT code. Learned potentials proposed the structures, r²SCAN+rVV10 converged them, and any other method is a single point on those. Energies have no zero-point terms. The fastest of the searched reactions is taken for each member, by transition-state theory at 250 °C and 10 Pa, so its sort can change along the series. No rate can exceed the gas's collisions with a site. A star marks what is bound to the surface, and an amorphous face is one small patch, whose sites may not be typical. A product can fall back until its by-product leaves, or until a further step uses it up, which is assumed to take a second. An H atom that splits off an arriving molecule on a metal is assumed not to return. This method's transition states missed our check against measurements: r²SCAN+rVV10 put 18 of 19, mostly of small molecules on silicon and metals, lower against the gas than experiments do, and was off by 0.38 eV on average (76% of their mean size, or 3.7 decades in a rate at 250 °C), and rev-vdW-DF2 by 0.30 eV (59%). A second check judged r²SCAN+rVV10's mean errors by pass marks that we fixed beforehand. Its measurements are mostly of small molecules, and its desorptions mostly of weakly bound ones, near 200 K. The 55 free-energy barriers to desorption from metals were 22% off, mostly too high, which passes, but is no better than guessing one value for all (rev-vdW-DF2 was 30% off, mostly too low, and misses). Without Au and Ag r²SCAN+rVV10's error is 32%, which would miss. The 31 on bare oxides and graphite were 18% off, which passes (rev-vdW-DF2 was 29% off, and misses). The 20 prefactors of desorption were 1.5 decades off, mostly too high, which only just passes, but is no better than guessing one value for all. The 16 free-energy barriers to a first reaction on metals were 26% off, mostly too low, which misses (rev-vdW-DF2 was 26% off, mostly too low, and misses). The 14 free-energy barriers to a layer's decomposition on metals were 51% off, mostly too high, which misses, and is no better than guessing one value for all (rev-vdW-DF2 was 50% off, and misses). The worst was four times too high, in a perfect layer that left its fragments no free site, and 3 more layers gave no value. The 10 chances that a precursor reacts at a collision were 4.2 decades off, too high in 8, which misses, and is no better than guessing one value for all (rev-vdW-DF2 was 4.0 decades off, too high in 8, and misses). About half of those references are our estimates from the dose that saturates a face, whereas the calculation is for its best site. The 12 chances that H₂ or CH₄ reacts at a collision with a metal were 1.6 decades off, too high in 12, which passes (rev-vdW-DF2 was 1.0 decades off, too high in 10, and passes). The 43 full layers' densities were 27% off, which misses. On metals the outcome was right for 42 of 43 molecules that react on heating, and 18 of 27 that leave whole, which misses. Another 5 of its slowest cases hadn't ended. No rate was checked for a precursor of Mo, Ru or Hf, on a native oxide, or for any precursor on a layer. These are calculated steps on ideal slabs, and no forecast of whether or where a film grows, even where the methods agree. A rule that we built on such steps called 22 of 50 published cases of selective deposition rightly (44%), where always saying “no selectivity” gets 25."], "members": [{"member": "bare Mo(110)", "note": "NH₃ → NH₂* + H*.", "r²SCAN+rVV10": 0.77, "rev-vdW-DF2": 0.76, "optB88-vdW": 0.82}, {"member": "bare Ru(0001)", "note": "NH₃ → NH₂* + H*.", "r²SCAN+rVV10": 1.23, "rev-vdW-DF2": 1.2, "optB88-vdW": 1.25}, {"member": "bare W(110)", "note": "NH₃ → NH₂* + H*.", "r²SCAN+rVV10": 0.86, "rev-vdW-DF2": 0.87, "optB88-vdW": 0.94}], "agreement": {"margin": 0.03, "all methods": {"on_each_member's_sign": {"agree": 3, "disagree": 0}, "on_each_pair's_order": {"agree": 3, "disagree": 0}}, "rev-vdW-DF2 against r²SCAN+rVV10": {"on_each_member's_sign": {"agree": 3, "disagree": 0}, "on_each_pair's_order": {"agree": 3, "disagree": 0}, "mean_difference": -0.01, "mean_absolute_difference_as_percent_of_the_mean_size": 1.7, "mean_absolute_difference_in_changes_between_members_as_percent_of_their_mean_size": 8.7}, "optB88-vdW against r²SCAN+rVV10": {"on_each_member's_sign": {"agree": 3, "disagree": 0}, "on_each_pair's_order": {"agree": 3, "disagree": 0}, "mean_difference": 0.05, "mean_absolute_difference_as_percent_of_the_mean_size": 5.2, "mean_absolute_difference_in_changes_between_members_as_percent_of_their_mean_size": 13.0}}}, {"quantity": "the fastest reaction's effective free-energy barrier G at 250 °C and 10 Pa, in eV, such that its rate for a site is (kT/h) exp(−G/kT)", "methods_and_checks": ["Plane-wave PAW DFT on slabs in the DFT code. Learned potentials proposed the structures, r²SCAN+rVV10 converged them, and any other method is a single point on those. Energies have no zero-point terms. The fastest of the searched reactions is taken for each member, by transition-state theory at 250 °C and 10 Pa, so its sort can change along the series. No rate can exceed the gas's collisions with a site. A star marks what is bound to the surface, and an amorphous face is one small patch, whose sites may not be typical. A product can fall back until its by-product leaves, or until a further step uses it up, which is assumed to take a second. An H atom that splits off an arriving molecule on a metal is assumed not to return. This method's transition states missed our check against measurements: r²SCAN+rVV10 put 18 of 19, mostly of small molecules on silicon and metals, lower against the gas than experiments do, and was off by 0.38 eV on average (76% of their mean size, or 3.7 decades in a rate at 250 °C), and rev-vdW-DF2 by 0.30 eV (59%). A second check judged r²SCAN+rVV10's mean errors by pass marks that we fixed beforehand. Its measurements are mostly of small molecules, and its desorptions mostly of weakly bound ones, near 200 K. The 55 free-energy barriers to desorption from metals were 22% off, mostly too high, which passes, but is no better than guessing one value for all (rev-vdW-DF2 was 30% off, mostly too low, and misses). Without Au and Ag r²SCAN+rVV10's error is 32%, which would miss. The 31 on bare oxides and graphite were 18% off, which passes (rev-vdW-DF2 was 29% off, and misses). The 20 prefactors of desorption were 1.5 decades off, mostly too high, which only just passes, but is no better than guessing one value for all. The 16 free-energy barriers to a first reaction on metals were 26% off, mostly too low, which misses (rev-vdW-DF2 was 26% off, mostly too low, and misses). The 14 free-energy barriers to a layer's decomposition on metals were 51% off, mostly too high, which misses, and is no better than guessing one value for all (rev-vdW-DF2 was 50% off, and misses). The worst was four times too high, in a perfect layer that left its fragments no free site, and 3 more layers gave no value. The 10 chances that a precursor reacts at a collision were 4.2 decades off, too high in 8, which misses, and is no better than guessing one value for all (rev-vdW-DF2 was 4.0 decades off, too high in 8, and misses). About half of those references are our estimates from the dose that saturates a face, whereas the calculation is for its best site. The 12 chances that H₂ or CH₄ reacts at a collision with a metal were 1.6 decades off, too high in 12, which passes (rev-vdW-DF2 was 1.0 decades off, too high in 10, and passes). The 43 full layers' densities were 27% off, which misses. On metals the outcome was right for 42 of 43 molecules that react on heating, and 18 of 27 that leave whole, which misses. Another 5 of its slowest cases hadn't ended. No rate was checked for a precursor of Mo, Ru or Hf, on a native oxide, or for any precursor on a layer. These are calculated steps on ideal slabs, and no forecast of whether or where a film grows, even where the methods agree. A rule that we built on such steps called 22 of 50 published cases of selective deposition rightly (44%), where always saying “no selectivity” gets 25."], "members": [{"member": "bare Mo(110)", "note": "NH₃ → NH₂* + H*. In r²SCAN+rVV10 that rate is 10^4.7 s⁻¹.", "r²SCAN+rVV10": 0.86, "rev-vdW-DF2": 0.87, "optB88-vdW": 0.89}, {"member": "bare Ru(0001)", "note": "NH₃ → NH₂* + H*. In r²SCAN+rVV10 that rate is 10^1.8 s⁻¹.", "r²SCAN+rVV10": 1.16, "rev-vdW-DF2": 1.19, "optB88-vdW": 1.26}, {"member": "bare W(110)", "note": "NH₃ → NH₂* + H*. In r²SCAN+rVV10 that rate is 10^4.7 s⁻¹.", "r²SCAN+rVV10": 0.87, "rev-vdW-DF2": 0.89, "optB88-vdW": 0.94}], "agreement": {"margin": 0.05, "all methods": {"on_each_member's_sign": {"agree": 3, "disagree": 0}, "on_each_pair's_order": {"agree": 2, "disagree": 0, "too_close_to_tell": 1}}, "rev-vdW-DF2 against r²SCAN+rVV10": {"on_each_member's_sign": {"agree": 3, "disagree": 0}, "on_each_pair's_order": {"agree": 2, "disagree": 0, "too_close_to_tell": 1}, "mean_difference": 0.02, "mean_absolute_difference_as_percent_of_the_mean_size": 2.1, "mean_absolute_difference_in_changes_between_members_as_percent_of_their_mean_size": 6.7}, "optB88-vdW against r²SCAN+rVV10": {"on_each_member's_sign": {"agree": 3, "disagree": 0}, "on_each_pair's_order": {"agree": 2, "disagree": 0, "too_close_to_tell": 1}, "mean_difference": 0.0667, "mean_absolute_difference_as_percent_of_the_mean_size": 6.9, "mean_absolute_difference_in_changes_between_members_as_percent_of_their_mean_size": 23.3}}}]}